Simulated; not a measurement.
{"formula": "Ru2VSi", "space_group": "Fm-3m", "property": "relaxed structure and formation energy", "method": {"name": "r²SCAN", "program": "dft", "known_error": "On magnetic metals in our tests, it missed measured formation enthalpies by 0.08 eV per atom and volumes by 2% on average. Its competing phases and elements may have used any of our builds. Put on one zero, their energies agreed within 0.13 meV per atom in nine of ten, but about one magnetic run in fifty ended in another state."}, "notes": ["A learned potential took the relaxation's first steps, and DFT finished it. No distortion of lower symmetry was looked for, except any that an order of spins or orbitals brings, so the crystal may be unstable against one.", "The hull is built from a list of measured and predicted phases of these elements, in the same method. Most of those were relaxed by a learned potential and then loosely by DFT, which in a few left the potential's cell as it was.", "In our tests the cohesive energies of 22 transition metals missed by 0.4 eV per atom on average, and a compound carries its elements' errors in proportion.", "The states at the Fermi level are averaged over about 0.1 eV.", "The formation energy is relative to hcp Ru, bcc V and diamond Si.", "Our list of phases has no other structure of this formula, so none was compared.", "The relaxed crystal is itself among the listed phases, one from the Materials Project.", "r²SCAN can give a metal moments that are too large, or that the real one lacks, and can choose the wrong order."], "caution": "Some of these results are doubtful; see the notes after them.", "values": {"formation_energy_eV_per_atom": -0.643, "energy_above_hull_meV_per_atom": 0, "cohesive_energy_eV_per_atom": 6.13, "band_gap_eV": 0.0, "states_at_fermi_level_per_eV_per_atom": 0.51, "unenhanced_sommerfeld_coefficient_mJ_per_K2_per_mol_of_atoms": 1.21, "density_g_per_cm3": 9.11, "volume_Å3_per_atom": 12.81, "magnetic_order": "antiferromagnetic", "kind_of_order_is_decided_in_this_method": false, "net_moment_μB_per_formula_unit": 0.0, "dimensions_of_bonding": 3, "is_polar": false, "nearest_neighbours_Å": {"Ru–Si": 2.55, "Ru–V": 2.55}, "neighbours": {"Ru": "4 V at 2.55 Å, 4 Si at 2.55 Å and 6 Ru at 2.95 Å", "V": "8 Ru at 2.55 Å and 6 Si at 2.95 Å", "Si": "8 Ru at 2.55 Å and 6 V at 2.95 Å"}, "lowest_mixture_of_other_formulas": [{"formula": "V2Ru3Si", "space_group": "Cmmm", "share_of_atoms": 0.6, "formation_energy_eV_per_atom": -0.518, "structure_is_from": "Alexandria"}, {"formula": "VRu4Si3", "space_group": "P4/mmm", "share_of_atoms": 0.4, "formation_energy_eV_per_atom": -0.64, "structure_is_from": "Alexandria"}], "energy_above_that_mixture_meV_per_atom": -76}, "structure": {"cell": {"a": 5.897}, "sites": [["Ru", "8c", 0.25, 0.25, 0.25], ["V", "4a", 0, 0, 0], ["Si", "4b", 0.5, 0.5, 0.5]], "relaxed_in": "r²SCAN", "before_relaxation": {"source": "a calculated one from the Materials Project", "space_group": "Fm-3m", "cell": {"a": 5.907}, "sites": [["Ru", "8c", 0.25, 0.25, 0.25], ["V", "4a", 0, 0, 0], ["Si", "4b", 0.5, 0.5, 0.5]]}}, "notes_on_the_results": {"notes": ["The magnetic order is undecided, since the lowest states are too close to rank with confidence."]}, "run_times": {"relaxation_and_ground_state": ["The learned potential PET-OMat, first guess at the structure, which DFT may not use (4 atoms): 7 s on 4 vCPUs (Intel Xeon).", "r²SCAN single point, 8 runs: from 3 s (4 atoms, 6×6×6 k-mesh, spin-polarised) to 32 s (8 atoms, 432 k-points, spin-polarised, light settings) on 4 vCPUs, summing to 1.8 min.", "r²SCAN single point (8 atoms, 2,048 k-points, spin-polarised): 16 s on 16 vCPUs (AMD EPYC).", "r²SCAN relaxation, 2 runs (4 atoms, spin-polarised, 4 steps): 5 s (9×9×9 k-mesh) and 17 s (16×16×16 k-mesh) on 4 vCPUs (Intel Xeon 6975P-C).", "r²SCAN relaxation (8 atoms, 2,048 k-points, spin-polarised, 4 steps): 22 s on 16 vCPUs (AMD EPYC).", "r²SCAN single point with band energies (8 atoms, 2,048 k-points, bands at 207 k-points, spin-polarised): 12 s on 16 vCPUs (AMD EPYC).", "Together these used 23 vCPU-minutes."]}}